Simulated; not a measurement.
{"formula": "Pb5V3O12Cl", "space_group": "P6_3/m", "property": "phonon spectrum", "method": {"name": "harmonic phonons by finite displacements in r²SCAN", "program": "Our DFT code for the forces and phonopy 4.13 for the interpolation, with our own scripts for the force constants and sums", "known_error": "In our tests of r²SCAN, 11 of 136 crystals with a measured structure had an imaginary mode, and in 7 crystals whose lowest mode was at 20i to 73i cm⁻¹, VASP's lay within 9 cm⁻¹ of it."}, "notes": ["The force constants are from frozen waves at 4 distinct wavevectors, on a superlattice that is at least 14 Å across.", "The LO–TO splitting is from Born charges and ε∞ found by perturbation theory in our DFT code with r²SCAN.", "The optical frequencies at Γ are without the shift of the longitudinal modes.", "The zone's boundary is listed only where a wave doubles the cell.", "The dispersion's lines are in the reciprocal axes of the conventional cell, and run from Γ up to the wave that doubles the primitive cell. A point with * is interpolated, which is least sure for the lowest branches, and can make a real mode imaginary. At ζ = 0 the longitudinal modes have their shift for that direction. Only the lowest and the highest modes are listed, and … stands for the rest.", "A negative frequency is an imaginary one.", "The vibrations are calculated without spin–orbit coupling, which can shift them with such heavy atoms.", "The remaining notes are on the crystal's structure and ground state.", "In our tests on thirteen oxides of pentavalent V, the gap in r²SCAN was from 13% narrower than the measured one to 30% wider, and more often wider.", "With spin–orbit coupling a gap in r²SCAN is usually too narrow, so it needn't be nearer the real one than the gap without."], "caution": "Some of these results are doubtful; see the notes after them.", "structure": {"cell": {"a": 10.443, "c": 7.264}, "sites": [["Pb", "4f", "1/3", "2/3", 0.0091], ["Pb", "6h", 0.2613, 0.0256, 0.25], ["V", "6h", 0.4132, 0.3858, 0.25], ["O", "6h", 0.1602, 0.656, 0.25], ["O", "6h", 0.5176, 0.1224, 0.25], ["O", "12i", 0.0877, 0.3591, 0.5634], ["Cl", "2b", 0, 0, 0]], "relaxed_in": "r²SCAN", "starting_structure": "a measured one from the Crystallography Open Database"}, "values": {"has_imaginary_modes": true, "most_imaginary_frequency_cm-1": -31, "most_imaginary_at": "M", "highest_frequency_cm-1": 882, "optical_frequencies_at_gamma_cm-1": [-23, -6, -6, 33, 33, 34, 40, 40, 42, 44, 44, 45, 48, 48, 48, 50, 50, 58, 60, 60, 71, 71, 73, 84, 84, 88, 94, 95, 97, 97, 98, 98, 99, 101, 104, 104, 109, 109, 116, 120, 120, 121, 121, 121, 128, 129, 129, 146, 150, 150, 150, 150, 151, 151, 157, 157, 169, 172, 172, 181, 187, 188, 192, 192, 194, 194, 209, 220, 220, 295, 302, 305, 305, 321, 321, 324, 324, 324, 330, 331, 331, 336, 336, 356, 356, 360, 360, 361, 361, 368, 368, 372, 376, 380, 380, 394, 402, 402, 419, 744, 747, 747, 752, 754, 754, 782, 782, 783, 783, 790, 791, 794, 794, 816, 817, 817, 841, 843, 843, 845, 845, 847, 872], "highest_longitudinal_frequency_at_gamma_cm-1": 882, "frequencies_at_zone_boundary_cm-1": {"M": [-31, 6, 7, 26, 26, 26, 31, 34, 34, 37, 42, 43, 44, 47, 48, 51, 54, 55, 55, 58, 60, 60, 61, 65, 71, 76, 76, 84, 85, 85, 86, 91, 93, 96, 97, 100, 107, 107, 111, 111, 115, 116, 119, 121, 122, 122, 129, 133, 134, 136, 140, 144, 145, 146, 146, 150, 152, 165, 176, 178, 182, 185, 186, 186, 190, 190, 191, 197, 201, 203, 221, 229, 306, 306, 312, 314, 316, 320, 321, 321, 325, 325, 330, 330, 332, 336, 343, 356, 358, 360, 364, 368, 371, 371, 375, 377, 379, 380, 384, 404, 408, 411, 744, 744, 750, 755, 770, 774, 782, 783, 784, 787, 788, 791, 794, 794, 798, 838, 841, 841, 842, 844, 845, 859, 862, 878], "L": [19, 19, 25, 25, 30, 30, 38, 38, 41, 41, 43, 43, 48, 48, 53, 53, 57, 57, 58, 58, 64, 64, 68, 68, 76, 76, 85, 85, 89, 89, 93, 93, 98, 98, 100, 100, 106, 106, 111, 111, 117, 117, 121, 121, 124, 124, 129, 129, 132, 132, 138, 138, 142, 142, 157, 157, 161, 161, 167, 167, 182, 182, 182, 182, 188, 188, 202, 202, 211, 211, 218, 218, 314, 314, 316, 316, 319, 319, 324, 324, 330, 330, 333, 333, 343, 343, 346, 346, 350, 350, 363, 363, 367, 367, 378, 378, 383, 383, 389, 389, 401, 401, 751, 751, 751, 751, 760, 760, 773, 773, 777, 777, 796, 796, 820, 820, 827, 827, 839, 839, 843, 843, 843, 843, 855, 855], "A": [23, 23, 23, 23, 33, 33, 40, 40, 40, 40, 47, 47, 47, 47, 51, 51, 54, 54, 54, 54, 68, 68, 79, 79, 84, 84, 84, 84, 92, 92, 97, 97, 97, 97, 100, 100, 104, 104, 110, 110, 110, 110, 119, 119, 119, 119, 126, 126, 136, 136, 136, 136, 150, 150, 150, 150, 159, 159, 171, 171, 183, 183, 191, 191, 191, 191, 196, 196, 209, 209, 209, 209, 315, 315, 316, 316, 316, 316, 330, 330, 330, 330, 342, 342, 343, 343, 343, 343, 350, 350, 361, 361, 361, 361, 381, 381, 381, 381, 382, 382, 408, 408, 750, 750, 751, 751, 751, 751, 774, 774, 774, 774, 816, 816, 820, 820, 820, 820, 837, 837, 843, 843, 843, 843, 850, 850]}, "dispersion_cm-1": {"(ζ, 0, 0)": {"ζ = 0": [-23, -6, -6, 0, 0, 0, 33, 33, 34, 40, 40, 42, 44, 45, 45, 48, 48, 48, 50, 50, 58, 60, 60, "…", 843, 845, 845, 847, 872, 882], "ζ = 1/4*": [-28, -7, 15, 16, 20, 21, 28, 31, 35, 40, 42, 42, 42, 46, 48, "…", 845, 845, 850, 870, 879], "ζ = 1/2": [-31, 6, 7, 26, 26, 26, 31, 34, 34, 37, 42, 43, 44, 47, 48, "…", 844, 845, 859, 862, 878]}, "(ζ, ζ, 0)": {"ζ = 0": [-23, -6, -6, 0, 0, 0, 33, 33, 34, 40, 40, 42, 44, 45, 45, 48, 48, 48, 50, 50, 58, 60, 60, "…", 843, 845, 845, 847, 872, 882], "ζ = 1/3*": [-31, 5, 5, 29, 29, 30, 35, 35, 35, 37, 37, 40, 48, 48, 48, 50, 50, 54, 57, 57, 59, 62, "…", 842, 842, 843, 843, 845, 862, 862, 872], "ζ = 1/2": [-31, 6, 7, 26, 26, 26, 31, 34, 34, 37, 42, 43, 44, 47, 48, "…", 844, 845, 859, 862, 878]}, "(0, 0, ζ)": {"ζ = 0": [-6, -6, 0, 0, 0, 29, 33, 33, 34, 40, 40, 42, 44, 44, 45, 48, 48, 48, 50, 50, 60, 60, 71, 71, 73, "…", 843, 843, 845, 845, 847, 861, 872], "ζ = 1/4*": [10, 10, 23, 23, 31, 31, 31, 31, 43, 43, 43, 47, 47, 48, 48, 48, 50, 50, 50, 55, 58, 58, 73, 74, 74, "…", 843, 843, 843, 844, 844, 857, 859], "ζ = 1/2": [23, 23, 23, 23, 33, 33, 40, 40, 40, 40, 47, 47, 47, 47, 51, 51, 54, 54, 54, 54, 68, 68, 79, 79, 84, 84, 84, 84, 92, 92, 97, 97, 97, 97, 100, 100, 104, 104, 110, 110, 110, 110, 119, 119, 119, 119, "…", 816, 816, 820, 820, 820, 820, 837, 837, 843, 843, 843, 843, 850, 850]}}, "density_of_states": {"bin_width_cm-1": 50, "percent_of_modes": [12, 15, 16, 10, 3, 0, 12, 10, 2, 0, 0, 0, 0, 0, 2, 8, 7, 2], "percent_imaginary": 0.4}, "mean_frequency_cm-1": null, "zero_point_energy_meV_per_atom": null, "vibrational_entropy_J_per_K_mol_atoms": null, "isochoric_heat_capacity_J_per_K_mol_atoms": null}, "ground_state": {"method": "r²SCAN", "program": "our DFT code", "energy_above_hull_meV_per_atom": 0, "magnetic_order": "none"}, "notes_on_the_results": {"notes": ["There are imaginary modes at 2 of the 4 wavevectors that were calculated. The lowest calculated mode is 31i cm⁻¹ at M. It has 64% of its kinetic energy on Pb and 33% on O. O moves furthest. So the crystal would distort at 0 K, unless zero-point motion prevents it. Heat can make such a structure stable, which harmonic phonons can't show.", "The sums over the modes don't count as values, since they need every mode to be real. With every imaginary mode, which is 0.4% of all, taken as a real one of the same size, the sums over the zone give a mean frequency of 297 cm⁻¹, a zero-point energy of 55.3 meV per atom, and at 298 K an entropy of 30.7 and a heat capacity of 20.1 J/(K·mol of atoms). The lowest gap in the spectrum runs from 235 to 295 cm⁻¹.", "The remaining notes are on the crystal's structure and ground state.", "The ground state's band edges weren't searched for again with spin–orbit coupling, so its gap with that may be too wide."]}, "run_times": {"this_property": ["Our DFT code, r²SCAN single point, 109 runs: from 11 s (42 atoms, 48 k-points) to 3.0 min (84 atoms, 24 k-points) on 16 vCPUs, summing to 2.2 h.", "Our DFT code, r²SCAN DFPT permittivity and Born charges with their ground state (42 atoms, 36 k-points, further k-points of its own for the field's response): 55 s on 16 vCPUs (AMD EPYC).", "phonopy, phonon spectrum and thermal properties from given force constants (42 atoms): 13 s on 4 vCPUs (AMD EPYC).", "phonopy, phonon density of states from given force constants (42 atoms): 3 s on 4 vCPUs (Intel Xeon).", "phonopy, phonon dispersion from given force constants (42 atoms): 2 s on 4 vCPUs (Intel Xeon).", "Together these used 36 vCPU-hours."]}}